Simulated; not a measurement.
{"formula": "Ti6C5", "space_group": "C2/m", "property": "Raman spectrum", "method": {"name": "harmonic modes at Γ, from force constants by perturbation theory in r²SCAN", "program": "The DFT code, with our own scripts for the modes and their symmetries", "known_error": "In our tests on 8 metals, half of 23 measured Raman lines were met within 2.1%, but three were 13 to 15% off."}, "notes": ["Only a few kinds of bond are examined in naming a mode's motion, so it may also stretch others.", "The lines' areas aren't calculated.", "The k-points can move a metal's low modes far: in our tests a denser mesh raised one by half in one metal, and made a large imaginary one real in another."], "caution": "Some of these results are doubtful; see the notes after them.", "values": {"lines_allowed_by_symmetry": 15, "strongest_line_cm-1": null, "strongest_line_percent_of_area": null, "strongest_line_efficiency_1e-9_per_cm_per_sr": null, "total_efficiency_1e-9_per_cm_per_sr": null, "lines": [{"frequency_cm-1": 260, "symmetry": "Bg", "kinetic_energy_and_motion": "Ti 100%"}, {"frequency_cm-1": 263, "symmetry": "Ag", "kinetic_energy_and_motion": "Ti 100%"}, {"frequency_cm-1": 291, "symmetry": "Bg", "kinetic_energy_and_motion": "Ti 99%"}, {"frequency_cm-1": 299, "symmetry": "Ag", "kinetic_energy_and_motion": "Ti 100%"}, {"frequency_cm-1": 315, "symmetry": "Ag", "kinetic_energy_and_motion": "Ti 98%"}, {"frequency_cm-1": 318, "symmetry": "Bg", "kinetic_energy_and_motion": "Ti 99%"}, {"frequency_cm-1": 355, "symmetry": "Bg", "kinetic_energy_and_motion": "Ti 99%"}, {"frequency_cm-1": 379, "symmetry": "Ag", "kinetic_energy_and_motion": "Ti 99%"}, {"frequency_cm-1": 428, "symmetry": "Ag", "kinetic_energy_and_motion": "Ti 100%"}, {"frequency_cm-1": 546, "symmetry": "Bg", "kinetic_energy_and_motion": "C 99%; stretches Ti–C"}, {"frequency_cm-1": 582, "symmetry": "Bg", "kinetic_energy_and_motion": "C 99%; stretches Ti–C"}, {"frequency_cm-1": 583, "symmetry": "Ag", "kinetic_energy_and_motion": "C 98%; stretches Ti–C"}, {"frequency_cm-1": 610, "symmetry": "Bg", "kinetic_energy_and_motion": "C 99%; stretches Ti–C"}, {"frequency_cm-1": 672, "symmetry": "Bg", "kinetic_energy_and_motion": "C 99%; stretches Ti–C"}, {"frequency_cm-1": 679, "symmetry": "Ag", "kinetic_energy_and_motion": "C 98%; stretches Ti–C"}], "optical_modes_by_where_symmetry_allows_them": {"Raman": "7Ag + 8Bg", "infrared": "6Au + 9Bu"}}, "structure": {"cell": {"a": 5.316, "b": 9.181, "c": 5.313, "beta": 109.61}, "sites": [["Ti", "4i", 0.2369, 0, 0.7637], ["Ti", "8j", 0.2389, 0.1755, 0.2455], ["C", "2a", 0, 0, 0], ["C", "4g", 0, 0.3333, 0], ["C", "4h", 0, 0.1667, 0.5]], "relaxed_in": "r²SCAN", "starting_structure": "a calculated one, made by putting other elements into a structure from the Materials Project or the Crystallography Open Database and relaxing it with the learned potential PET-OMat"}, "ground_state": {"method": "r²SCAN", "program": "dft", "energy_above_hull_meV_per_atom": 0, "magnetic_order": "none"}, "notes_on_the_results": {"notes": ["In r²SCAN the crystal has no gap, so any laser would be in resonance.", "A separate calculation of its harmonic spectrum, by frozen waves, found no imaginary mode at its own wavevectors."]}, "run_times": {"this_property": ["r²SCAN DFPT Γ-point phonons with their ground state (11 atoms, 768 k-points): 17 min on 16 vCPUs (AMD EPYC)."]}}